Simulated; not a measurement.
{"formula": "ScVSbO6", "space_group": "C2/c", "property": "lattice thermal conductivity", "of": {"temperature_K": 300}, "method": {"name": "the phonons' Boltzmann equation with three-phonon, four-phonon and isotope scattering but none by spins, and wave-like tunnelling between branches, on forces from r²SCAN+U", "program": "The DFT code, phono3py 4.13 and FourPhonon 1.3, with our own scripts for the force constants", "known_error": "In our test of r²SCAN near 300 K on 44 crystals that are bonded in three dimensions, it lay typically 13% above single crystals' measured values and 50% above polycrystals', and one in ten was off by a factor of 2. None of those was a metal or a magnet, or held hydrogen."}, "notes": ["The crystal is taken as perfectly ordered, and any mixing of its elements on one kind of site, as in a solid solution, would usually lower the conductivity, and greatly if their masses differ widely.", "The conductivity is a mean over directions, for the perfect lattice as it is at 0 K, whether or not that survives to this temperature.", "The force constants were fitted to the forces in 78 randomly displaced supercells, with Born charges found by perturbation theory with PBEsol+U, on the crystal as relaxed in that, with a U of 2.4 eV on V.", "The forces are those of the ferromagnetic state that was calculated, at 0 K. Heat that the spins carry is left out, and so is their scattering of phonons. That scattering would lower the lattice's part, above all where the spins are disordered. In our test at 300 K, MnF₂, MnO and MnTe, and NiO and Fe₂O₃ with a U, came out at 0.7 to 1.4 times their measured conductivities, but Cr₂O₃ at 3.4 times.", "The strongest bonds set the cubic forces' share, which says little of a loosely held atom.", "The carriers' medians are weighted by the heat that each mode carries, and that of the free path needn't be the product of the other two. These medians follow whichever modes still carry the heat, so more scattering can raise them.", "Branches are counted from the lowest at each wavevector.", "The phonons' mesh has 350 wavevectors, and a listed mode's share of the heat is that of all its equivalent wavevectors together. The modes nearest Γ also stand for the longer waves that the mesh misses, so their shares, and those of the lowest frequencies, depend on the mesh.", "Tunnelling between branches is in the conductivity, and is left out of the shares of the heat and of the medians.", "An element's sites are numbered in the order in which the structure lists them.", "The heat capacity and the diffusivity too are the vibrations' alone.", "Wavevectors q are in the reciprocal axes of the conventional cell.", "The values leave out spin–orbit coupling.", "The remaining notes are on the crystal's structure and ground state.", "r²SCAN+U can choose the wrong magnetic order, or give one to a crystal that really has none.", "A U can give moments to a compound with one d electron that really has none, as it does the metal SrVO₃, and VO₂, whose ions really pair.", "With a U, an order of the d orbitals can distort a crystal far more than it really does."], "caution": "The crystal's structure or ground state is in some doubt; see the notes after the results.", "values": {"conductivity_W_per_m_K": 6.2, "conductivity_by_axis_W_per_m_K": {"a": 7.2, "b": 6.1, "c": 5.4}, "isotopically_pure_conductivity_W_per_m_K": 6.3, "conductivity_in_100_nm_grains_W_per_m_K": 4.3, "conductivity_by_axis_within_one_100_nm_grain_W_per_m_K": {"a": 5.1, "b": 4.1, "c": 3.6}, "frequency_below_which_heat_is_carried_in_100_nm_grains_cm-1": {"50%": 94, "90%": 262}, "percent_of_heat_by_the_lowest_three_branches_in_100_nm_grains": 59, "lattice_thermal_diffusivity_mm2_per_s": 2.3, "isochoric_heat_capacity_MJ_per_m3_K": 2.71, "heat_carriers": {"median_free_path_nm": 41, "median_speed_km_per_s": 3.6, "median_lifetime_ps": 8.2, "percent_of_heat_capacity_that_carries_half_the_heat": 0.64}, "frequency_below_which_heat_is_carried_cm-1": {"50%": 76, "90%": 214}, "percent_of_heat_by_frequency_cm-1": {"0 to 50": 27, "50 to 100": 42, "100 to 150": 14, "150 to 200": 7, "200 to 250": 4, "250 to 300": 3, "over 300": 4}, "percent_of_heat_by_branch": {"1": 28, "2": 20, "3": 24, "4": 4, "5": 3, "6": 3, "7 to 54": 18}, "modes_that_carry_the_most_heat": [{"branch": 3, "at": "q = (0, 0, 1/5)", "equivalent_wavevectors": 2, "frequency_cm-1": 46, "speed_km_per_s": 6.2, "lifetime_ps": 39, "percent_of_heat": 4.7}, {"branch": 1, "at": "q = (0, 1/5, 1/5)", "equivalent_wavevectors": 4, "frequency_cm-1": 38, "speed_km_per_s": 3.6, "lifetime_ps": 59, "percent_of_heat": 4.5}, {"branch": 3, "at": "q = (1/7, 0, 0)", "equivalent_wavevectors": 2, "frequency_cm-1": 76, "speed_km_per_s": 7.8, "lifetime_ps": 15, "percent_of_heat": 4.1}, {"branch": 3, "at": "q = (1/7, 1/5, 0)", "equivalent_wavevectors": 4, "frequency_cm-1": 95, "speed_km_per_s": 7.4, "lifetime_ps": 8.4, "percent_of_heat": 3.1}, {"branch": 1, "at": "q = (0, 1/5, 0)", "equivalent_wavevectors": 2, "frequency_cm-1": 29, "speed_km_per_s": 3.8, "lifetime_ps": 60, "percent_of_heat": 2.9}, {"branch": 3, "at": "q = (0, 1/5, 0)", "equivalent_wavevectors": 2, "frequency_cm-1": 55, "speed_km_per_s": 7.3, "lifetime_ps": 15, "percent_of_heat": 2.5}, {"branch": 2, "at": "q = (0, 1/5, 1/5)", "equivalent_wavevectors": 4, "frequency_cm-1": 44, "speed_km_per_s": 4.3, "lifetime_ps": 18, "percent_of_heat": 2.0}, {"branch": 1, "at": "q = (1/7, 0, −1/5)", "equivalent_wavevectors": 2, "frequency_cm-1": 43, "speed_km_per_s": 3.6, "lifetime_ps": 44, "percent_of_heat": 1.9}], "heat_capacity_weighted_anharmonic_linewidth_percent_of_frequency": 2.1, "cubic_forces_at_classical_thermal_displacements_percent_of_harmonic": 14, "four_phonon_percent_of_heat_carrying_phonons_scattering": 3, "tunnelling_percent_of_conductivity": 7}, "structure": {"cell": {"a": 5.007, "b": 8.902, "c": 9.111, "beta": 90.72}, "sites": [["Sc", "4a", 0, 0, 0], ["V", "4e", 0, 0.3375, 0.25], ["Sb", "4e", 0, 0.664, 0.25], ["O", "8f", 0.1491, 0.4955, 0.1336], ["O", "8f", 0.1692, 0.1719, 0.1328], ["O", "8f", 0.184, 0.1754, 0.6352]], "relaxed_in": "r²SCAN+U (U = 1 eV on V)", "starting_structure": "a calculated one from the Alexandria database"}, "ground_state": {"method": "r²SCAN+U", "program": "dft", "energy_above_hull_meV_per_atom": 71, "magnetic_order": "ferromagnetic", "kind_of_order_is_decided_in_this_method": false}, "notes_on_the_results": {"notes": ["The conductivity would be 3% higher without four-phonon scattering, and 1% higher in the relaxation-time approximation.", "Our own correction for the longest sound waves, which phono3py's mesh samples poorly, gives 16% of the conductivity.", "The grains' walls are taken to scatter every phonon. The conductivity in grains includes 0.44 W/(m K) of tunnelling, which was calculated again with the walls' scattering added to the modes' widths. The values by axis within one grain include tunnelling.", "Tunnelling isn't calculated again for the mean values without four-phonon scattering and with one isotope of each element, but is held at 0.44 W/(m K).", "By the fitted force constants, the lowest optical mode at Γ is 115 cm⁻¹, moving the atoms mostly along b, with 55% of its kinetic energy on Sb, 27% on O and 18% on V; and the lowest mode of the waves that double the cell, at q = (0, 0, 1/2), is 69 cm⁻¹, moving the atoms mostly along b, with 44% of its kinetic energy on Sb, 28% on O (10% on O2), 16% on V and 12% on Sc. A mode can be low because its atoms are heavy, so these shares needn't show which atom is held most loosely.", "A separate calculation of its harmonic spectrum, by frozen waves, found no imaginary mode at its own wavevectors.", "The remaining notes are on the crystal's structure and ground state.", "The crystal's relaxation began in space group P-31c with 18 atoms in the primitive cell, and didn't keep that symmetry.", "The magnetic order is undecided, since the lowest states are too close to rank with confidence.", "The gap depends on the order: in r²SCAN+U and on the same k-points, another state, with opposed spins and no net moment, has a gap that is 0.16 eV wider."]}, "run_times": {"this_property": ["Drawing of randomly displaced supercells: 2 s on 4 vCPUs (AMD EPYC).", "r²SCAN+U single point, 82 runs (spin-polarised): from 15 s (54 atoms, 2×2×2 k-mesh) to 3.7 min (72 atoms, 8 k-points) on 16 vCPUs, summing to 88 min.", "PBEsol+U single point, 4 runs (18 atoms, spin-polarised): from 8 s to 18 s (both of those: 48 k-points) on 4 vCPUs, summing to 51 s.", "PBEsol+U search for the lowest filling of the orbitals, 2 runs (18 atoms, 18 k-points, spin-polarised, light settings): 11 s to 1.9 min each on 4 vCPUs (Intel Xeon).", "PBEsol+U relaxation, 2 runs (18 atoms, spin-polarised): 14 s (48 k-points, 9 steps) and 17 s (180 k-points, 2 steps) on 16 vCPUs (AMD EPYC).", "PBEsol+U single point with band energies, 3 runs (18 atoms, 180 k-points, spin-polarised): from 7 s (bands at 10 k-points) to 16 s (bands at 80 k-points) on 16 vCPUs (AMD EPYC), summing to 37 s.", "PBEsol+U DFPT permittivity and Born charges with their ground state (18 atoms, 108 k-points, further k-points of its own for the field's response, spin-polarised): 89 s on 16 vCPUs (AMD EPYC).", "phono3py and FourPhonon, phonon Boltzmann transport with three-phonon scattering and randomly sampled four-phonon processes, after a fit of force constants to given forces (18 atoms, 350 three-phonon q-points): 4.5 min on 16 vCPUs (Intel Xeon).", "Together these used 25 vCPU-hours."]}}